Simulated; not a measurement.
{"material": "amorphous Ga₀.₈Tm₀.₂O₁.₅ on GaN", "family": "amorphous insulators on GaN and silicon carbide", "design": {"channel": "GaN", "host": "Ga", "guest": "Tm", "share": 0.2, "nitrogen": 0}, "what": "one periodic stack of amorphous Ga₀.₈Tm₀.₂O₁.₅ and GaN(0001), with two interfaces", "formula": "Ga160Tm10H18N120O84", "method": "Quenched from the melt with the learned potential PET-MAD, and partly relaxed in r²SCAN (our DFT code) with the channel's inner planes held. The barriers use this stack's line-up, HSE06 edges for the channel, and dielectric-dependent PBE0 edges for the vibrating glass. The channel is two mirrored halves, whose backs are capped with hydrogen and face each other across a gap.", "check_against_measurements": {"summary": "Barriers for holes were compared with 18 photoemission values from three groups, mostly of simple oxides on GaN. A change of insulator within one group's values was 0.63 eV off, against 1.03 eV for predicting no change, but among the metal oxides alone it was hardly better than predicting no change. Barriers for electrons failed the same check (1.6 eV off, no better than no change), and oxynitrides, the interface's own dipole and the other properties are unchecked.", "properties": {"barrier for holes": {"bar": "missed, with an error in a change of 0.63 eV, where 0.5 was allowed and predicting no change gives 1.03", "least_change_taken_as_resolved": "0.65 eV"}}, "failed": {"barrier for electrons": "an error in a change of 1.63 eV, against a bar of 0.50 and 1.60 for predicting no change"}}, "known_limit": "Against 12 measured cases on GaN and SiC, ten of this method's conduction edges were within about 0.8 eV, as often high as low. MgO's was about 3 eV too low, and that of an oxide of Al and Ti 1.5 eV too high. So a change in the barrier for electrons between insulators was no better than predicting none. Where our DFT code holds a lanthanide's 4f shell in the core, it uses pslibrary's PAW files with an added f projector. That projector was set by agreement with VASP, so a repeat in VASP isn't wholly independent.", "caveats": ["The learned potential treated Tm as Lu. DFT has Tm with its 4f shell in the core, so the edges leave out any 4f levels.", "By our own rule, a cell is partly crystallised if its cations' strongest Bragg peak is over half a perfect crystal's. Glassy ones have 0.15 to 0.4 of it, and some lie between.", "The hybrid's gaps of these glasses can miss those of real films by about 2 eV either way. Silica's is 9.9 eV against a measured 8.9 (Afanas'ev and Stesmans, 2000), and MgO's barriers on GaN are 2.3 eV for holes and 0.1 for electrons, against a measured 1.2 and 2.8 (Supardan and colleagues, 2019)."], "against_photoemission": "This very pair wasn't compared. In the check's Ga₂O₃ on GaN, the insulator's conduction edge over the channel's valence edge is 0.38 eV below one group's measured value, and the barrier for holes is within 0.1 eV of one group's measured value. This design may miss by another amount.", "quench_ps": 13.8, "partly_crystallised": false, "strongest_bragg_peak_of_the_cations": 0.248, "barriers_ev": {"electrons": 0.958, "holes": 0.787}, "r2scan_gap_at_one_k_point_ev": 2.222, "largest_force_left_ev_angstrom": 0.301, "structure_from_learned_potential": {"lattice_angstrom": [[9.567, 5.524, 0.0], [-9.567, 5.524, 0.0], [0.0, 0.0, 46.164]], "sites_fractional": [["Ga", 0.9993, 0.5, 0.6089], ["Ga", 0.1642, 0.8341, 0.6075], ["Ga", 0.996, 0.9987, 0.6068], ["Ga", 0.1642, 0.3315, 0.6071], ["Ga", 0.3314, 0.667, 0.6084], ["Ga", 0.3344, 0.166, 0.6072], ["Ga", 0.4972, 0.4947, 0.6073], ["Ga", 0.6648, 0.8327, 0.6067], ["Ga", 0.4976, 0.9988, 0.6072], ["Ga", 0.6662, 0.3313, 0.6073], ["Ga", 0.8315, 0.6674, 0.6084], ["Ga", 0.8285, 0.1636, 0.6074], ["N", 0.165, 0.6668, 0.5945], ["N", 0.3314, 0.999, 0.5935], ["N", 0.166, 0.1654, 0.5944], ["N", 0.3315, 0.4999, 0.5944], ["N", 0.4964, 0.8315, 0.5939], ["N", 0.4995, 0.3306, 0.5932], ["N", 0.664, 0.6638, 0.5939], ["N", 0.8317, 0.9995, 0.5929], ["N", 0.6635, 0.1646, 0.5933], ["N", 0.8335, 0.5008, 0.5948], ["N", 0.9969, 0.8325, 0.5937], ["N", 0.9969, 0.3322, 0.5944], ["Ga", 0.1665, 0.6666, 0.5519], ["Ga", 0.3332, 0.9999, 0.5514], ["Ga", 0.1668, 0.1665, 0.5515], ["Ga", 0.3335, 0.5005, 0.5518], ["Ga", 0.4993, 0.833, 0.5515], ["Ga", 0.5002, 0.333, 0.5512], ["Ga", 0.6667, 0.6662, 0.5516], ["Ga", 0.8332, 0.0001, 0.5511], ["Ga", 0.6662, 0.1664, 0.5513], ["Ga", 0.8337, 0.5004, 0.552], ["Ga", 0.9994, 0.833, 0.5515], ["Ga", 0.9993, 0.3333, 0.5518], ["N", 0.0, 0.5, 0.5377], ["N", 0.1667, 0.8333, 0.5377], ["N", 0.0, 0.0, 0.5377], ["N", 0.1667, 0.3333, 0.5377], ["N", 0.3333, 0.6667, 0.5377], ["N", 0.3333, 0.1667, 0.5377], ["N", 0.5, 0.5, 0.5377], ["N", 0.6667, 0.8333, 0.5377], ["N", 0.5, 0.0, 0.5377], ["N", 0.6667, 0.3333, 0.5377], ["N", 0.8333, 0.6667, 0.5377], ["N", 0.8333, 0.1667, 0.5377], ["Ga", 0.0, 0.5, 0.4953], ["Ga", 0.1667, 0.8333, 0.4953], ["Ga", 0.0, 0.0, 0.4953], ["Ga", 0.1667, 0.3333, 0.4953], ["Ga", 0.3333, 0.6667, 0.4953], ["Ga", 0.3333, 0.1667, 0.4953], ["Ga", 0.5, 0.5, 0.4953], ["Ga", 0.6667, 0.8333, 0.4953], ["Ga", 0.5, 0.0, 0.4953], ["Ga", 0.6667, 0.3333, 0.4953], ["Ga", 0.8333, 0.6667, 0.4953], ["Ga", 0.8333, 0.1667, 0.4953], ["N", 0.1667, 0.6667, 0.4814], ["N", 0.3333, 1.0, 0.4814], ["N", 0.1667, 0.1667, 0.4814], ["N", 0.3333, 0.5, 0.4814], ["N", 0.5, 0.8333, 0.4814], ["N", 0.5, 0.3333, 0.4814], ["N", 0.6667, 0.6667, 0.4814], ["N", 0.8333, 1.0, 0.4814], ["N", 0.6667, 0.1667, 0.4814], ["N", 0.8333, 0.5, 0.4814], ["N", 0.0, 0.8333, 0.4814], ["N", 1.0, 0.3333, 0.4814], ["Ga", 0.1667, 0.6667, 0.439], ["Ga", 0.3333, 1.0, 0.439], ["Ga", 0.1667, 0.1667, 0.439], ["Ga", 0.3333, 0.5, 0.439], ["Ga", 0.5, 0.8333, 0.439], ["Ga", 0.5, 0.3333, 0.439], ["Ga", 0.6667, 0.6667, 0.439], ["Ga", 0.8333, 1.0, 0.439], ["Ga", 0.6667, 0.1667, 0.439], ["Ga", 0.8333, 0.5, 0.439], ["Ga", 0.0, 0.8333, 0.439], ["Ga", 1.0, 0.3333, 0.439], ["N", 0.0, 0.5, 0.4251], ["N", 0.1667, 0.8333, 0.4251], ["N", 0.0, 0.0, 0.4251], ["N", 0.1667, 0.3333, 0.4251], ["N", 0.3333, 0.6667, 0.4251], ["N", 0.3333, 0.1667, 0.4251], ["N", 0.5, 0.5, 0.4251], ["N", 0.6667, 0.8333, 0.4251], ["N", 0.5, 0.0, 0.4251], ["N", 0.6667, 0.3333, 0.4251], ["N", 0.8333, 0.6667, 0.4251], ["N", 0.8333, 0.1667, 0.4251], ["Ga", 0.0, 0.5, 0.3827], ["Ga", 0.1667, 0.8333, 0.3827], ["Ga", 0.0, 0.0, 0.3827], ["Ga", 0.1667, 0.3333, 0.3827], ["Ga", 0.3333, 0.6667, 0.3827], ["Ga", 0.3333, 0.1667, 0.3827], ["Ga", 0.5, 0.5, 0.3827], ["Ga", 0.6667, 0.8333, 0.3827], ["Ga", 0.5, 0.0, 0.3827], ["Ga", 0.6667, 0.3333, 0.3827], ["Ga", 0.8333, 0.6667, 0.3827], ["Ga", 0.8333, 0.1667, 0.3827], ["N", 0.1667, 0.6667, 0.3689], ["N", 0.3333, 1.0, 0.3689], ["N", 0.1667, 0.1667, 0.3689], ["N", 0.3333, 0.5, 0.3689], ["N", 0.5, 0.8333, 0.3689], ["N", 0.5, 0.3333, 0.3689], ["N", 0.6667, 0.6667, 0.3689], ["N", 0.8333, 1.0, 0.3689], ["N", 0.6667, 0.1667, 0.3689], ["N", 0.8333, 0.5, 0.3689], ["N", 0.0, 0.8333, 0.3689], ["N", 1.0, 0.3333, 0.3689], ["H", 0.3333, 1.0, 0.3468], ["H", 0.1667, 0.1667, 0.3468], ["H", 0.3333, 0.5, 0.3468], ["H", 0.5, 0.8333, 0.3468], ["H", 0.6667, 0.6667, 0.3468], ["H", 0.6667, 0.1667, 0.3468], ["H", 0.8333, 0.5, 0.3468], ["H", 0.0, 0.8333, 0.3468], ["H", 1.0, 0.3333, 0.3468], ["Ga", 0.0097, 0.5086, 0.0003], ["Ga", 0.1691, 0.844, 0.9963], ["Ga", 0.9957, 0.0, 0.0009], ["Ga", 0.1681, 0.3386, 0.0007], ["Ga", 0.3374, 0.6741, 0.0001], ["Ga", 0.3373, 0.1698, 0.9976], ["Ga", 0.4984, 0.4978, 0.0023], ["Ga", 0.6655, 0.8275, 0.0024], ["Ga", 0.5062, 0.0013, 0.003], ["Ga", 0.6719, 0.3338, 0.9998], ["Ga", 0.8335, 0.6653, 0.0021], ["Ga", 0.8355, 0.1671, 0.9994], ["N", 0.1716, 0.6783, 0.0133], ["N", 0.3367, 0.0038, 0.0127], ["N", 0.1683, 0.1683, 0.0124], ["N", 0.3339, 0.5045, 0.0143], ["N", 0.5031, 0.8329, 0.0154], ["N", 0.5033, 0.3317, 0.0135], ["N", 0.6667, 0.6626, 0.0156], ["N", 0.83, 1.0, 0.0144], ["N", 0.6729, 0.1705, 0.0145], ["N", 0.8378, 0.5001, 0.014], ["N", 0.0008, 0.8348, 0.0132], ["N", 0.9998, 0.3356, 0.0135], ["Ga", 0.1676, 0.6691, 0.0557], ["Ga", 0.3328, 0.0002, 0.0556], ["Ga", 0.1676, 0.1671, 0.0556], ["Ga", 0.3333, 0.501, 0.0565], ["Ga", 0.5, 0.8326, 0.0571], ["Ga", 0.5004, 0.3322, 0.0561], ["Ga", 0.6667, 0.666, 0.0573], ["Ga", 0.8329, 0.0004, 0.0566], ["Ga", 0.6682, 0.1678, 0.0566], ["Ga", 0.8338, 0.4994, 0.0563], ["Ga", 0.0011, 0.8335, 0.056], ["Ga", 0.9996, 0.3335, 0.0561], ["N", 0.0, 0.5, 0.0701], ["N", 0.1667, 0.8333, 0.0701], ["N", 0.0, 0.0, 0.0701], ["N", 0.1667, 0.3333, 0.0701], ["N", 0.3333, 0.6667, 0.0701], ["N", 0.3333, 0.1667, 0.0701], ["N", 0.5, 0.5, 0.0701], ["N", 0.6667, 0.8333, 0.0701], ["N", 0.5, 0.0, 0.0701], ["N", 0.6667, 0.3333, 0.0701], ["N", 0.8333, 0.6667, 0.0701], ["N", 0.8333, 0.1667, 0.0701], ["Ga", 0.0, 0.5, 0.1125], ["Ga", 0.1667, 0.8333, 0.1125], ["Ga", 0.0, 0.0, 0.1125], ["Ga", 0.1667, 0.3333, 0.1125], ["Ga", 0.3333, 0.6667, 0.1125], ["Ga", 0.3333, 0.1667, 0.1125], ["Ga", 0.5, 0.5, 0.1125], ["Ga", 0.6667, 0.8333, 0.1125], ["Ga", 0.5, 0.0, 0.1125], ["Ga", 0.6667, 0.3333, 0.1125], ["Ga", 0.8333, 0.6667, 0.1125], ["Ga", 0.8333, 0.1667, 0.1125], ["N", 0.1667, 0.6667, 0.1264], ["N", 0.3333, 1.0, 0.1264], ["N", 0.1667, 0.1667, 0.1264], ["N", 0.3333, 0.5, 0.1264], ["N", 0.5, 0.8333, 0.1264], ["N", 0.5, 0.3333, 0.1264], ["N", 0.6667, 0.6667, 0.1264], ["N", 0.8333, 1.0, 0.1264], ["N", 0.6667, 0.1667, 0.1264], ["N", 0.8333, 0.5, 0.1264], ["N", 0.0, 0.8333, 0.1264], ["N", 1.0, 0.3333, 0.1264], ["Ga", 0.1667, 0.6667, 0.1688], ["Ga", 0.3333, 1.0, 0.1688], ["Ga", 0.1667, 0.1667, 0.1688], ["Ga", 0.3333, 0.5, 0.1688], ["Ga", 0.5, 0.8333, 0.1688], ["Ga", 0.5, 0.3333, 0.1688], ["Ga", 0.6667, 0.6667, 0.1688], ["Ga", 0.8333, 1.0, 0.1688], ["Ga", 0.6667, 0.1667, 0.1688], ["Ga", 0.8333, 0.5, 0.1688], ["Ga", 0.0, 0.8333, 0.1688], ["Ga", 1.0, 0.3333, 0.1688], ["N", 0.0, 0.5, 0.1826], ["N", 0.1667, 0.8333, 0.1826], ["N", 0.0, 0.0, 0.1826], ["N", 0.1667, 0.3333, 0.1826], ["N", 0.3333, 0.6667, 0.1826], ["N", 0.3333, 0.1667, 0.1826], ["N", 0.5, 0.5, 0.1826], ["N", 0.6667, 0.8333, 0.1826], ["N", 0.5, 0.0, 0.1826], ["N", 0.6667, 0.3333, 0.1826], ["N", 0.8333, 0.6667, 0.1826], ["N", 0.8333, 0.1667, 0.1826], ["Ga", 0.0, 0.5, 0.225], ["Ga", 0.1667, 0.8333, 0.225], ["Ga", 0.0, 0.0, 0.225], ["Ga", 0.1667, 0.3333, 0.225], ["Ga", 0.3333, 0.6667, 0.225], ["Ga", 0.3333, 0.1667, 0.225], ["Ga", 0.5, 0.5, 0.225], ["Ga", 0.6667, 0.8333, 0.225], ["Ga", 0.5, 0.0, 0.225], ["Ga", 0.6667, 0.3333, 0.225], ["Ga", 0.8333, 0.6667, 0.225], ["Ga", 0.8333, 0.1667, 0.225], ["N", 0.1667, 0.6667, 0.2389], ["N", 0.3333, 1.0, 0.2389], ["N", 0.1667, 0.1667, 0.2389], ["N", 0.3333, 0.5, 0.2389], ["N", 0.5, 0.8333, 0.2389], ["N", 0.5, 0.3333, 0.2389], ["N", 0.6667, 0.6667, 0.2389], ["N", 0.8333, 1.0, 0.2389], ["N", 0.6667, 0.1667, 0.2389], ["N", 0.8333, 0.5, 0.2389], ["N", 0.0, 0.8333, 0.2389], ["N", 1.0, 0.3333, 0.2389], ["H", 0.3333, 1.0, 0.261], ["H", 0.1667, 0.1667, 0.261], ["H", 0.3333, 0.5, 0.261], ["H", 0.5, 0.8333, 0.261], ["H", 0.6667, 0.6667, 0.261], ["H", 0.6667, 0.1667, 0.261], ["H", 0.8333, 0.5, 0.261], ["H", 0.0, 0.8333, 0.261], ["H", 1.0, 0.3333, 0.261], ["Tm", 0.8564, 0.508, 0.6802], ["O", 0.3358, 0.5486, 0.9138], ["Ga", 0.8558, 0.5063, 0.9458], ["O", 0.9704, 0.7203, 0.6976], ["Tm", 0.2019, 0.8067, 0.8651], ["Ga", 0.1458, 0.1855, 0.672], ["O", 0.6434, 0.9915, 0.6909], ["O", 0.7948, 0.133, 0.6465], ["O", 0.9136, 0.3895, 0.8525], ["O", 0.5044, 0.4744, 0.6467], ["O", 0.6681, 0.8764, 0.7518], ["O", 0.8351, 0.485, 0.7312], ["O", 0.6674, 0.3212, 0.6474], ["Ga", 0.9499, 0.278, 0.7128], ["O", 0.3458, 0.1717, 0.6482], ["O", 0.8674, 0.536, 0.9066], ["Ga", 0.1342, 0.2516, 0.7858], ["O", 0.392, 0.5481, 0.747], ["O", 0.9532, 0.9896, 0.9618], ["Ga", 0.362, 0.6558, 0.8799], ["O", 0.0504, 0.4156, 0.9141], ["Ga", 0.3282, 0.044, 0.9343], ["O", 0.9722, 0.9054, 0.7484], ["Ga", 0.6479, 0.331, 0.7249], ["O", 0.845, 0.5906, 0.8028], ["Ga", 0.803, 0.8379, 0.7668], ["O", 0.328, 0.0862, 0.7401], ["O", 0.1604, 0.8621, 0.647], ["Tm", 0.3269, 0.361, 0.9324], ["O", 0.6263, 0.1516, 0.8478], ["O", 0.7678, 0.3227, 0.7944], ["O", 0.5485, 0.006, 0.9646], ["Tm", 0.6088, 0.7673, 0.8341], ["O", 0.3409, 0.7096, 0.9608], ["O", 0.0685, 0.7034, 0.7575], ["O", 0.1049, 0.1703, 0.9207], ["O", 0.9879, 0.7395, 0.8642], ["O", 0.4169, 0.1062, 0.8021], ["O", 0.2954, 0.0683, 0.8524], ["O", 0.2632, 0.4049, 0.8054], ["O", 0.8106, 0.2971, 0.6938], ["O", 0.154, 0.0187, 0.6875], ["O", 0.5616, 0.3675, 0.759], ["Ga", 0.7378, 0.17, 0.7721], ["Ga", 0.015, 0.2601, 0.9367], ["O", 0.3517, 0.1924, 0.9572], ["O", 0.1376, 0.2675, 0.7464], ["Ga", 0.6492, 0.8536, 0.7136], ["O", 0.3527, 0.8965, 0.696], ["O", 0.8406, 0.6814, 0.6491], ["Ga", 0.2016, 0.585, 0.9333], ["O", 0.8829, 0.8561, 0.9143], ["Tm", 0.6416, 0.6517, 0.6729], ["Ga", 0.2105, 0.0086, 0.8133], ["Ga", 0.6627, 0.1599, 0.6705], ["O", 0.6627, 0.0233, 0.7962], ["Ga", 0.4049, 0.5511, 0.786], ["Tm", 0.6609, 0.0282, 0.8767], ["O", 0.0276, 0.5446, 0.9603], ["Ga", 0.3136, 0.0038, 0.6689], ["O", 0.2915, 0.2975, 0.6984], ["Ga", 0.4769, 0.1691, 0.839], ["O", 0.4437, 0.7251, 0.8009], ["O", 0.3812, 0.3039, 0.8922], ["O", 0.5584, 0.5596, 0.8035], ["O", 0.7972, 0.8531, 0.6943], ["Ga", 0.9343, 0.717, 0.7364], ["Ga", 0.4532, 0.8655, 0.9345], ["Tm", 0.1246, 0.4344, 0.8336], ["Ga", 0.004, 0.8493, 0.6682], ["O", 0.5209, 0.1867, 0.6927], ["O", 0.7522, 0.6625, 0.7509], ["Ga", 0.7494, 0.3312, 0.833], ["O", 0.4855, 0.8356, 0.8655], ["O", 0.6644, 0.7859, 0.9628], ["Ga", 0.8186, 0.9976, 0.6673], ["Ga", 0.4574, 0.8322, 0.6722], ["O", 0.9021, 0.2785, 0.7511], ["Ga", 0.6499, 0.6255, 0.9457], ["O", 0.3199, 0.664, 0.6497], ["O", 0.1939, 0.001, 0.9042], ["O", 0.4343, 0.5758, 0.8549], ["O", 0.2863, 0.7606, 0.9104], ["O", 0.4925, 0.4889, 0.9624], ["Tm", 0.5417, 0.4801, 0.868], ["Ga", 0.2693, 0.4176, 0.7234], ["Tm", 0.1402, 0.0851, 0.7311], ["O", 0.7868, 0.8245, 0.8051], ["Ga", 0.4278, 0.0022, 0.7294], ["O", 0.6402, 0.4622, 0.694], ["O", 0.4983, 0.7119, 0.6945], ["Ga", 0.1652, 0.4956, 0.6642], ["O", 0.1303, 0.4449, 0.7031], ["O", 0.7101, 0.3296, 0.9592], ["O", 0.1675, 0.3693, 0.9613], ["O", 0.1293, 0.5563, 0.796], ["O", 0.6625, 0.8314, 0.6461], ["O", 0.1082, 0.2004, 0.858], ["Ga", 0.6693, 0.1576, 0.9394], ["Ga", 0.5299, 0.8755, 0.7773], ["Ga", 0.4114, 0.2028, 0.7712], ["O", 0.7359, 0.6797, 0.8552], ["O", 0.9824, 0.2025, 0.8085], ["O", 0.3759, 0.8607, 0.7591], ["O", 0.5986, 0.3627, 0.8402], ["O", 0.9771, 0.1416, 0.6944], ["O", 0.984, 0.0021, 0.6477], ["Ga", 0.9033, 0.3996, 0.8918], ["O", 0.2169, 0.1381, 0.7844], ["Ga", 0.0581, 0.9762, 0.9317], ["O", 0.771, 0.2227, 0.9051], ["Ga", 0.7872, 0.9282, 0.9388], ["Tm", 0.9419, 0.4848, 0.7712], ["Ga", 0.5076, 0.3245, 0.6677], ["Ga", 0.9575, 0.0662, 0.836], ["Ga", 0.839, 0.6974, 0.8899], ["O", 0.6025, 0.1486, 0.7437], ["O", 0.2072, 0.8376, 0.8163], ["O", 0.1728, 0.9091, 0.9575], ["O", 0.194, 0.6111, 0.8612], ["Ga", 0.2134, 0.7443, 0.7834], ["O", 0.013, 0.5044, 0.6494], ["O", 0.8082, 0.6306, 0.962], ["Ga", 0.2175, 0.153, 0.8788], ["O", 0.4805, 0.0493, 0.9174], ["O", 0.8428, 0.1585, 0.9572], ["O", 0.6433, 0.9332, 0.9197], ["Ga", 0.6777, 0.5331, 0.7815], ["O", 0.6533, 0.5909, 0.9077], ["O", 0.1611, 0.334, 0.6476], ["O", 0.4797, 0.9915, 0.6478], ["O", 0.0283, 0.9458, 0.8263], ["Ga", 0.8879, 0.7471, 0.8275], ["O", 0.7876, 0.9744, 0.8538]]}, "structure_after_r2scan": {"lattice_angstrom": [[9.567, 5.524, 0.0], [-9.567, 5.524, 0.0], [0.0, 0.0, 46.164]], "sites_fractional": [["Ga", 0.9988, 0.4988, 0.6087], ["Ga", 0.1652, 0.8332, 0.607], ["Ga", 0.9973, 0.9973, 0.6057], ["Ga", 0.1641, 0.3298, 0.6065], ["Ga", 0.3316, 0.6651, 0.6083], ["Ga", 0.3326, 0.1661, 0.6066], ["Ga", 0.4989, 0.4939, 0.6086], ["Ga", 0.6672, 0.8311, 0.6068], ["Ga", 0.4959, 0.9944, 0.6074], ["Ga", 0.6657, 0.3295, 0.6089], ["Ga", 0.8315, 0.6656, 0.6083], ["Ga", 0.8263, 0.1605, 0.6085], ["N", 0.1653, 0.6655, 0.5942], ["N", 0.332, 0.9993, 0.5934], ["N", 0.1653, 0.1646, 0.5933], ["N", 0.3331, 0.4985, 0.5946], ["N", 0.4979, 0.829, 0.594], ["N", 0.5006, 0.3303, 0.5937], ["N", 0.6638, 0.6613, 0.5939], ["N", 0.8326, 0.9996, 0.5929], ["N", 0.6624, 0.1624, 0.594], ["N", 0.8324, 0.4983, 0.5949], ["N", 0.9973, 0.8306, 0.5933], ["N", 0.995, 0.3295, 0.5946], ["Ga", 0.1665, 0.6664, 0.5518], ["Ga", 0.3334, 0.0001, 0.5514], ["Ga", 0.1667, 0.1665, 0.5511], ["Ga", 0.3341, 0.5004, 0.552], ["Ga", 0.4996, 0.8327, 0.5517], ["Ga", 0.5007, 0.3334, 0.5517], ["Ga", 0.6664, 0.6657, 0.5518], ["Ga", 0.8331, 0.0004, 0.5512], ["Ga", 0.6662, 0.1664, 0.5519], ["Ga", 0.8332, 0.4998, 0.5522], ["Ga", 0.9994, 0.8325, 0.5514], ["Ga", 0.9987, 0.3327, 0.552], ["N", 0.0, 0.5, 0.5377], ["N", 0.1667, 0.8333, 0.5377], ["N", 0.0, 0.0, 0.5377], ["N", 0.1667, 0.3333, 0.5377], ["N", 0.3333, 0.6667, 0.5377], ["N", 0.3333, 0.1667, 0.5377], ["N", 0.5, 0.5, 0.5377], ["N", 0.6667, 0.8333, 0.5377], ["N", 0.5, 0.0, 0.5377], ["N", 0.6667, 0.3333, 0.5377], ["N", 0.8333, 0.6667, 0.5377], ["N", 0.8333, 0.1667, 0.5377], ["Ga", 0.0, 0.5, 0.4953], ["Ga", 0.1667, 0.8333, 0.4953], ["Ga", 0.0, 0.0, 0.4953], ["Ga", 0.1667, 0.3333, 0.4953], ["Ga", 0.3333, 0.6667, 0.4953], ["Ga", 0.3333, 0.1667, 0.4953], ["Ga", 0.5, 0.5, 0.4953], ["Ga", 0.6667, 0.8333, 0.4953], ["Ga", 0.5, 0.0, 0.4953], ["Ga", 0.6667, 0.3333, 0.4953], ["Ga", 0.8333, 0.6667, 0.4953], ["Ga", 0.8333, 0.1667, 0.4953], ["N", 0.1667, 0.6667, 0.4814], ["N", 0.3333, 1.0, 0.4814], ["N", 0.1667, 0.1667, 0.4814], ["N", 0.3333, 0.5, 0.4814], ["N", 0.5, 0.8333, 0.4814], ["N", 0.5, 0.3333, 0.4814], ["N", 0.6667, 0.6667, 0.4814], ["N", 0.8333, 1.0, 0.4814], ["N", 0.6667, 0.1667, 0.4814], ["N", 0.8333, 0.5, 0.4814], ["N", 0.0, 0.8333, 0.4814], ["N", 1.0, 0.3333, 0.4814], ["Ga", 0.1667, 0.6667, 0.439], ["Ga", 0.3333, 1.0, 0.439], ["Ga", 0.1667, 0.1667, 0.439], ["Ga", 0.3333, 0.5, 0.439], ["Ga", 0.5, 0.8333, 0.439], ["Ga", 0.5, 0.3333, 0.439], ["Ga", 0.6667, 0.6667, 0.439], ["Ga", 0.8333, 1.0, 0.439], ["Ga", 0.6667, 0.1667, 0.439], ["Ga", 0.8333, 0.5, 0.439], ["Ga", 0.0, 0.8333, 0.439], ["Ga", 1.0, 0.3333, 0.439], ["N", 0.0, 0.5, 0.4251], ["N", 0.1667, 0.8333, 0.4251], ["N", 0.0, 0.0, 0.4251], ["N", 0.1667, 0.3333, 0.4251], ["N", 0.3333, 0.6667, 0.4251], ["N", 0.3333, 0.1667, 0.4251], ["N", 0.5, 0.5, 0.4251], ["N", 0.6667, 0.8333, 0.4251], ["N", 0.5, 0.0, 0.4251], ["N", 0.6667, 0.3333, 0.4251], ["N", 0.8333, 0.6667, 0.4251], ["N", 0.8333, 0.1667, 0.4251], ["Ga", 0.0, 0.5, 0.3827], ["Ga", 0.1667, 0.8333, 0.3827], ["Ga", 0.0, 0.0, 0.3827], ["Ga", 0.1667, 0.3333, 0.3827], ["Ga", 0.3333, 0.6667, 0.3827], ["Ga", 0.3333, 0.1667, 0.3827], ["Ga", 0.5, 0.5, 0.3827], ["Ga", 0.6667, 0.8333, 0.3827], ["Ga", 0.5, 0.0, 0.3827], ["Ga", 0.6667, 0.3333, 0.3827], ["Ga", 0.8333, 0.6667, 0.3827], ["Ga", 0.8333, 0.1667, 0.3827], ["N", 0.1667, 0.6667, 0.3689], ["N", 0.3333, 1.0, 0.3689], ["N", 0.1667, 0.1667, 0.3689], ["N", 0.3333, 0.5, 0.3689], ["N", 0.5, 0.8333, 0.3689], ["N", 0.5, 0.3333, 0.3689], ["N", 0.6667, 0.6667, 0.3689], ["N", 0.8333, 1.0, 0.3689], ["N", 0.6667, 0.1667, 0.3689], ["N", 0.8333, 0.5, 0.3689], ["N", 0.0, 0.8333, 0.3689], ["N", 1.0, 0.3333, 0.3689], ["H", 0.3333, 1.0, 0.3468], ["H", 0.1667, 0.1667, 0.3468], ["H", 0.3333, 0.5, 0.3468], ["H", 0.5, 0.8333, 0.3468], ["H", 0.6667, 0.6667, 0.3468], ["H", 0.6667, 0.1667, 0.3468], ["H", 0.8333, 0.5, 0.3468], ["H", 0.0, 0.8333, 0.3468], ["H", 1.0, 0.3333, 0.3468], ["Ga", 0.01, 0.5098, 0.0001], ["Ga", 0.1702, 0.8449, 0.9958], ["Ga", 0.997, 0.0009, 0.0005], ["Ga", 0.1688, 0.3395, 0.0004], ["Ga", 0.3379, 0.6749, 0.9999], ["Ga", 0.3378, 0.1706, 0.9972], ["Ga", 0.4993, 0.4987, 0.002], ["Ga", 0.6662, 0.828, 0.002], ["Ga", 0.5069, 0.0023, 0.0029], ["Ga", 0.6727, 0.3345, 0.9995], ["Ga", 0.8337, 0.6657, 0.0015], ["Ga", 0.8369, 0.1687, 0.9992], ["N", 0.1724, 0.679, 0.0133], ["N", 0.3373, 0.0047, 0.0127], ["N", 0.169, 0.1692, 0.0124], ["N", 0.3348, 0.5052, 0.0142], ["N", 0.5042, 0.8339, 0.0153], ["N", 0.5042, 0.3325, 0.0134], ["N", 0.6677, 0.6634, 0.0155], ["N", 0.831, 0.0007, 0.0142], ["N", 0.674, 0.1716, 0.0145], ["N", 0.8381, 0.501, 0.014], ["N", 0.0015, 0.8352, 0.0129], ["N", 0.0011, 0.3372, 0.0135], ["Ga", 0.1676, 0.6693, 0.0556], ["Ga", 0.3327, 0.0003, 0.0554], ["Ga", 0.1677, 0.1673, 0.0554], ["Ga", 0.3333, 0.5011, 0.0563], ["Ga", 0.5001, 0.8327, 0.0569], ["Ga", 0.5005, 0.3323, 0.0558], ["Ga", 0.6669, 0.6661, 0.0571], ["Ga", 0.8329, 0.0005, 0.0564], ["Ga", 0.6684, 0.168, 0.0564], ["Ga", 0.8339, 0.4996, 0.0562], ["Ga", 0.0011, 0.8335, 0.0557], ["Ga", 0.9997, 0.3338, 0.056], ["N", 0.0, 0.5, 0.0701], ["N", 0.1667, 0.8333, 0.0701], ["N", 0.0, 0.0, 0.0701], ["N", 0.1667, 0.3333, 0.0701], ["N", 0.3333, 0.6667, 0.0701], ["N", 0.3333, 0.1667, 0.0701], ["N", 0.5, 0.5, 0.0701], ["N", 0.6667, 0.8333, 0.0701], ["N", 0.5, 0.0, 0.0701], ["N", 0.6667, 0.3333, 0.0701], ["N", 0.8333, 0.6667, 0.0701], ["N", 0.8333, 0.1667, 0.0701], ["Ga", 0.0, 0.5, 0.1125], ["Ga", 0.1667, 0.8333, 0.1125], ["Ga", 0.0, 0.0, 0.1125], ["Ga", 0.1667, 0.3333, 0.1125], ["Ga", 0.3333, 0.6667, 0.1125], ["Ga", 0.3333, 0.1667, 0.1125], ["Ga", 0.5, 0.5, 0.1125], ["Ga", 0.6667, 0.8333, 0.1125], ["Ga", 0.5, 0.0, 0.1125], ["Ga", 0.6667, 0.3333, 0.1125], ["Ga", 0.8333, 0.6667, 0.1125], ["Ga", 0.8333, 0.1667, 0.1125], ["N", 0.1667, 0.6667, 0.1264], ["N", 0.3333, 1.0, 0.1264], ["N", 0.1667, 0.1667, 0.1264], ["N", 0.3333, 0.5, 0.1264], ["N", 0.5, 0.8333, 0.1264], ["N", 0.5, 0.3333, 0.1264], ["N", 0.6667, 0.6667, 0.1264], ["N", 0.8333, 1.0, 0.1264], ["N", 0.6667, 0.1667, 0.1264], ["N", 0.8333, 0.5, 0.1264], ["N", 0.0, 0.8333, 0.1264], ["N", 1.0, 0.3333, 0.1264], ["Ga", 0.1667, 0.6667, 0.1688], ["Ga", 0.3333, 1.0, 0.1688], ["Ga", 0.1667, 0.1667, 0.1688], ["Ga", 0.3333, 0.5, 0.1688], ["Ga", 0.5, 0.8333, 0.1688], ["Ga", 0.5, 0.3333, 0.1688], ["Ga", 0.6667, 0.6667, 0.1688], ["Ga", 0.8333, 1.0, 0.1688], ["Ga", 0.6667, 0.1667, 0.1688], ["Ga", 0.8333, 0.5, 0.1688], ["Ga", 0.0, 0.8333, 0.1688], ["Ga", 1.0, 0.3333, 0.1688], ["N", 0.0, 0.5, 0.1826], ["N", 0.1667, 0.8333, 0.1826], ["N", 0.0, 0.0, 0.1826], ["N", 0.1667, 0.3333, 0.1826], ["N", 0.3333, 0.6667, 0.1826], ["N", 0.3333, 0.1667, 0.1826], ["N", 0.5, 0.5, 0.1826], ["N", 0.6667, 0.8333, 0.1826], ["N", 0.5, 0.0, 0.1826], ["N", 0.6667, 0.3333, 0.1826], ["N", 0.8333, 0.6667, 0.1826], ["N", 0.8333, 0.1667, 0.1826], ["Ga", 0.0, 0.5, 0.225], ["Ga", 0.1667, 0.8333, 0.225], ["Ga", 0.0, 0.0, 0.225], ["Ga", 0.1667, 0.3333, 0.225], ["Ga", 0.3333, 0.6667, 0.225], ["Ga", 0.3333, 0.1667, 0.225], ["Ga", 0.5, 0.5, 0.225], ["Ga", 0.6667, 0.8333, 0.225], ["Ga", 0.5, 0.0, 0.225], ["Ga", 0.6667, 0.3333, 0.225], ["Ga", 0.8333, 0.6667, 0.225], ["Ga", 0.8333, 0.1667, 0.225], ["N", 0.1667, 0.6667, 0.2389], ["N", 0.3333, 1.0, 0.2389], ["N", 0.1667, 0.1667, 0.2389], ["N", 0.3333, 0.5, 0.2389], ["N", 0.5, 0.8333, 0.2389], ["N", 0.5, 0.3333, 0.2389], ["N", 0.6667, 0.6667, 0.2389], ["N", 0.8333, 1.0, 0.2389], ["N", 0.6667, 0.1667, 0.2389], ["N", 0.8333, 0.5, 0.2389], ["N", 0.0, 0.8333, 0.2389], ["N", 1.0, 0.3333, 0.2389], ["H", 0.3333, 1.0, 0.261], ["H", 0.1667, 0.1667, 0.261], ["H", 0.3333, 0.5, 0.261], ["H", 0.5, 0.8333, 0.261], ["H", 0.6667, 0.6667, 0.261], ["H", 0.6667, 0.1667, 0.261], ["H", 0.8333, 0.5, 0.261], ["H", 0.0, 0.8333, 0.261], ["H", 1.0, 0.3333, 0.261], ["Tm", 0.8527, 0.4959, 0.6797], ["O", 0.3399, 0.5547, 0.9136], ["Ga", 0.8563, 0.5071, 0.9451], ["O", 0.953, 0.7132, 0.6974], ["Tm", 0.2002, 0.8161, 0.865], ["Ga", 0.1627, 0.1824, 0.6695], ["O", 0.6041, 0.9968, 0.6979], ["O", 0.7864, 0.1194, 0.6479], ["O", 0.9241, 0.3908, 0.8519], ["O", 0.5156, 0.4801, 0.6482], ["O", 0.6681, 0.8702, 0.7508], ["O", 0.8515, 0.495, 0.7322], ["O", 0.6723, 0.3202, 0.6488], ["Ga", 0.9614, 0.2777, 0.7123], ["O", 0.3255, 0.1741, 0.6472], ["O", 0.8687, 0.5383, 0.906], ["Ga", 0.1431, 0.2553, 0.7837], ["O", 0.4069, 0.5505, 0.7455], ["O", 0.9559, 0.9912, 0.9616], ["Ga", 0.3634, 0.6636, 0.88], ["O", 0.0557, 0.4234, 0.9143], ["Ga", 0.3307, 0.0464, 0.934], ["O", 0.9729, 0.8989, 0.7483], ["Ga", 0.6611, 0.3689, 0.7315], ["O", 0.8572, 0.6001, 0.8053], ["Ga", 0.8027, 0.8338, 0.7659], ["O", 0.3382, 0.0915, 0.738], ["O", 0.1649, 0.8598, 0.6463], ["Tm", 0.3289, 0.3647, 0.9315], ["O", 0.6318, 0.1538, 0.847], ["O", 0.7762, 0.3342, 0.7937], ["O", 0.548, 0.0093, 0.9646], ["Tm", 0.6122, 0.7754, 0.8332], ["O", 0.3431, 0.7127, 0.9609], ["O", 0.0801, 0.7075, 0.7574], ["O", 0.1034, 0.1729, 0.9198], ["O", 0.9863, 0.7473, 0.8647], ["O", 0.4212, 0.1082, 0.8022], ["O", 0.3007, 0.0765, 0.8519], ["O", 0.2757, 0.4071, 0.8027], ["O", 0.8195, 0.2932, 0.6934], ["O", 0.1568, 0.0136, 0.6877], ["O", 0.5605, 0.3793, 0.7635], ["Ga", 0.7447, 0.1844, 0.7702], ["Ga", 0.0158, 0.2647, 0.9363], ["O", 0.3512, 0.1942, 0.9569], ["O", 0.1482, 0.2694, 0.7438], ["Ga", 0.6441, 0.8657, 0.7125], ["O", 0.3275, 0.8791, 0.6962], ["O", 0.8447, 0.6777, 0.6487], ["Ga", 0.2065, 0.5917, 0.933], ["O", 0.8825, 0.8574, 0.9141], ["Tm", 0.6552, 0.66, 0.6744], ["Ga", 0.2157, 0.0145, 0.8127], ["Ga", 0.6609, 0.1592, 0.6718], ["O", 0.6716, 0.0363, 0.7934], ["Ga", 0.4172, 0.558, 0.7847], ["Tm", 0.6714, 0.0362, 0.877], ["O", 0.0278, 0.5488, 0.9604], ["Ga", 0.3177, 0.0053, 0.6688], ["O", 0.315, 0.3079, 0.6953], ["Ga", 0.4836, 0.1746, 0.8387], ["O", 0.4542, 0.7337, 0.7988], ["O", 0.3839, 0.3104, 0.8912], ["O", 0.5624, 0.5669, 0.807], ["O", 0.7967, 0.8687, 0.6957], ["Ga", 0.9374, 0.7114, 0.7373], ["Ga", 0.4578, 0.8709, 0.9345], ["Tm", 0.1566, 0.4474, 0.8348], ["Ga", 0.0127, 0.8435, 0.6679], ["O", 0.4887, 0.1581, 0.6871], ["O", 0.7544, 0.6544, 0.7532], ["Ga", 0.7588, 0.3337, 0.8327], ["O", 0.4998, 0.8382, 0.8661], ["O", 0.6659, 0.7859, 0.9626], ["Ga", 0.8424, 0.0016, 0.6659], ["Ga", 0.4294, 0.8193, 0.6739], ["O", 0.914, 0.2846, 0.7504], ["Ga", 0.6484, 0.6247, 0.9449], ["O", 0.3137, 0.6566, 0.6491], ["O", 0.1974, 0.0062, 0.9037], ["O", 0.4087, 0.5665, 0.8528], ["O", 0.2929, 0.7695, 0.9106], ["O", 0.4919, 0.4904, 0.9623], ["Tm", 0.5361, 0.4846, 0.8647], ["Ga", 0.2826, 0.4208, 0.7219], ["Tm", 0.1416, 0.0777, 0.7312], ["O", 0.7912, 0.8295, 0.8045], ["Ga", 0.4457, 0.0161, 0.7243], ["O", 0.635, 0.4482, 0.697], ["O", 0.5024, 0.7176, 0.6923], ["Ga", 0.1633, 0.4878, 0.6633], ["O", 0.1409, 0.4452, 0.7023], ["O", 0.7112, 0.3315, 0.9591], ["O", 0.1687, 0.3695, 0.9611], ["O", 0.1518, 0.5692, 0.7964], ["O", 0.6889, 0.8327, 0.6456], ["O", 0.1176, 0.2137, 0.857], ["Ga", 0.6718, 0.1612, 0.9391], ["Ga", 0.5389, 0.8856, 0.7755], ["Ga", 0.4194, 0.1977, 0.77], ["O", 0.7328, 0.6855, 0.8552], ["O", 0.9943, 0.2124, 0.8067], ["O", 0.3886, 0.8768, 0.7573], ["O", 0.6076, 0.3678, 0.8397], ["O", 0.9939, 0.1457, 0.6928], ["O", 0.9961, 0.0012, 0.6466], ["Ga", 0.9114, 0.4066, 0.8909], ["O", 0.2196, 0.1354, 0.7822], ["Ga", 0.0596, 0.9805, 0.9308], ["O", 0.7806, 0.2294, 0.9054], ["Ga", 0.7893, 0.9278, 0.9388], ["Tm", 0.9624, 0.4913, 0.7726], ["Ga", 0.4814, 0.3211, 0.6726], ["Ga", 0.9657, 0.0789, 0.8347], ["Ga", 0.834, 0.6971, 0.8897], ["O", 0.6085, 0.1801, 0.7432], ["O", 0.2114, 0.8435, 0.816], ["O", 0.1756, 0.9106, 0.9571], ["O", 0.1949, 0.6227, 0.862], ["Ga", 0.229, 0.7565, 0.7829], ["O", 0.0121, 0.4997, 0.6491], ["O", 0.8056, 0.6288, 0.9616], ["Ga", 0.2214, 0.1591, 0.8779], ["O", 0.4862, 0.0576, 0.9171], ["O", 0.8459, 0.1643, 0.9576], ["O", 0.6485, 0.9405, 0.9204], ["Ga", 0.6863, 0.5393, 0.7868], ["O", 0.648, 0.5893, 0.9068], ["O", 0.1617, 0.3297, 0.6467], ["O", 0.4704, 0.9743, 0.6472], ["O", 0.0352, 0.9558, 0.8265], ["Ga", 0.8934, 0.7585, 0.8283], ["O", 0.7955, 0.9849, 0.8522]]}, "definitions": "The barrier for holes is the channel's valence edge less the insulator's, and that for electrons is the insulator's conduction edge less the channel's. By our own rule, the glass's valence edge passes over one filled level for every 20 anions, which in oxides usually puts it 0.2 to 0.7 eV under the highest, and with nitrogen can put it further. Its conduction edge passes over up to as many empty levels that are spread over fewer than ten atoms.", "run_times": ["r²SCAN and HSE06 on the channel's crystal in our DFT code (4 atoms): 11 s on 16 vCPUs (Intel Xeon).", "melt, quench and vibrations of the glass with PET-MAD, 6 runs (115 atoms): 1,318 to 2,578 s each on 4 vCPUs (AMD EPYC, Intel Xeon).", "r²SCAN relaxation of the glass in our DFT code, 6 runs (115 atoms): 216 to 492 s each on 16 vCPUs (Intel Xeon).", "levels of the glass in our DFT code, once with HSE06 and twice with dielectric-dependent PBE0, 6 runs (115 atoms): 475 to 921 s each on 16 vCPUs (Intel Xeon).", "melt and quench of the insulator on the channel with PET-MAD, 10 runs (302 atoms): 955 to 1,987 s each on 16 vCPUs (AMD EPYC, Intel Xeon).", "r²SCAN relaxation of the stack in our DFT code, 10 runs (392 atoms): 526 to 2,134 s each on 16 vCPUs (Intel Xeon)."]}